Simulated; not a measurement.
{"formula": "Ba5Ta4O15", "space_group": "P-3m1", "property": "relaxed structure and ground state", "method": {"name": "r²SCANh", "program": "dft", "in_general": "The crystal is relaxed with density functional theory in a plane-wave PAW code, using r²SCANh, a hybrid of r²SCAN with a tenth of exact exchange, with spin. DFT starts from a learned potential's guess (PET-MAD or PET-OMat) where that lies near the starting structure, and from the starting structure too where the guess goes far. A few collinear magnetic orders are tried wherever a moment survives, and the relaxation keeps the starting symmetry unless such an order lowers it. All this is at 0 K, for perfectly ordered crystals, without zero-point energy, spin–orbit coupling, a Hubbard U or long-range dispersion forces. Here r²SCAN relaxes each crystal first and searches its magnetic orders. r²SCANh then relaxes it again on a coarser k-mesh, and its energy is corrected to the usual mesh by the change that r²SCAN shows between the two. That leaves an error of about 2 meV per atom in an insulator, and up to 20 in a metal. Where both functionals give a crystal no moments and a gap of over 0.15 eV, and r²SCAN shows that the coarser mesh displaces its structure, that is corrected in the same way."}, "values": {"volume_Å3_per_atom": 14.3, "density_g_per_cm3": 7.98, "formation_energy_eV_per_atom": -3.327, "band_gap_eV": 4.45, "least_direct_gap_eV": 4.48, "magnetic_order": "none"}, "structure": {"cell": {"a": 5.788, "c": 11.83}, "sites": [["Ba", "1a", 0, 0, 0], ["Ba", "2d", "1/3", "2/3", 0.2113], ["Ba", "2d", "1/3", "2/3", 0.5676], ["Ta", "2c", 0, 0, 0.3135], ["Ta", "2d", "1/3", "2/3", 0.8962], ["O", "3e", 0.5, 0, 0], ["O", "6i", 0.1632, 0.8368, 0.3856], ["O", "6i", 0.169, 0.831, 0.8095]], "relaxed_in": "r²SCANh", "starting_structure": "a measured one from the Crystallography Open Database", "before_relaxation": {"space_group": "P-3m1", "cell": {"a": 5.789, "c": 11.82}, "sites": [["Ba", "1a", 0, 0, 0], ["Ba", "2d", "1/3", "2/3", 0.2128], ["Ba", "2d", "1/3", "2/3", 0.5696], ["Ta", "2c", 0, 0, 0.3141], ["Ta", "2d", "1/3", "2/3", 0.8971], ["O", "3e", 0.5, 0, 0], ["O", "6i", 0.1641, 0.8359, 0.3841], ["O", "6i", 0.1679, 0.8321, 0.8078]]}}, "measured": ["Measured at 298 K: a = 5.789 Å and c = 11.820 Å (Hojamberdiev et al., Dalton Transactions, 2016; COD 7039792). The relaxed volume is 0.1% larger. In the measured cell, the relaxed fractional coordinates put every atom within 0.03 Å of its measured place."], "notes_on_the_results": {"notes": ["Relaxed Ba₅Ta₄O₁₅: space group P-3m1, 24 atoms in the primitive cell, 14.30 Å³ per atom, 7.98 g/cm³", "Neighbours: Ba1 and Ba2 have 12 O at 2.68 to 3.01 Å [BaO₁₂ cuboctahedron]. Ba3 has 12 O (3 at 2.75, 6 at 2.95 and 3 at 3.30 Å) [BaO₁₂ anticuboctahedron]. Ta1 has 6 O (3 at 1.84 and 3 at 2.23 Å) [TaO₆ octahedron, uneven bonds, angles 82 to 100°]. Ta2 has 6 O (3 at 1.94 and 3 at 2.07 Å) [TaO₆ octahedron, angles 88 to 95°]. O1 has 2 Ta at 2.07 Å (180° apart) and 4 Ba (2 at 2.89 and 2 at 3.01 Å). O2 has 1 Ta at 1.84 Å and 4 Ba (1 at 2.68, 1 at 2.75 and 2 at 2.95 Å). O3 has 2 Ta at 1.94 and 2.23 Å (171° apart) and 4 Ba (1 at 2.82, 2 at 2.90 and 1 at 3.30 Å). The shortest Ba–Ta distance is 3.55 Å and Ba–Ba 3.70 Å.", "Formation energy: −3.327 eV per atom, from bcc Ba (space group Im-3m), bcc Ta (space group Im-3m) and O₂ molecules.", "Magnetism: no moments.", "r²SCAN had relaxed the crystal to 14.38 Å³ per atom.", "Band gap (r²SCANh): 4.45 eV, indirect, from A to Γ. At their nearest, the two edges' k-points lie 0.27 Å⁻¹ apart. The least direct gap is 4.48 eV, at A. On this structure r²SCAN's gap is 3.67 eV, and its least direct gap is 3.70 eV."]}, "run_times": {"this_calculation": ["r²SCAN single point, 3 runs (24 atoms): from 6 s (9 k-points) to 60 s (196 k-points) on 4 vCPUs, summing to 76 s.", "r²SCAN single point (24 atoms, 196 k-points): 5 s on 16 vCPUs (AMD EPYC).", "r²SCAN relaxation (24 atoms, 36 k-points, 5 steps): 6 s on 16 vCPUs (AMD EPYC).", "r²SCANh relaxation (24 atoms, 9 k-points, 7 steps): 23 s on 16 vCPUs (AMD EPYC).", "r²SCAN single point with band energies, 2 runs (24 atoms, 36 k-points): 13 s (bands at 9 k-points) and 32 s (bands at 46 k-points) on 4 vCPUs (Intel Xeon).", "r²SCANh single point with band energies (24 atoms, 36 k-points, bands at 1 k-point): 50 s on 16 vCPUs (Intel Xeon).", "Together these used 30 vCPU-minutes."]}}